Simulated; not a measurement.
{"guest": "F", "face": "ZrSi₂(021)", "about": "F on the face and between the atoms under it. That bears on whether it gathers at the face of a growing film of ZrSi2, or is buried in it. The face was cut from the crystal with a = 3.70, b = 14.79, c = 3.67 Å, with Si outermost.", "coverage": "1 F atom in the cell, or 1.6 on each nm²", "method": "Plane-wave PAW DFT in VASP 6.6.1, with its usual datasets at 450 eV. rev-vdW-DF2 made the structures, from the proposals of the learned potential PET-MAD. RPBE, BEEF-vdW and r²SCAN+rVV10 are single points on those, with all lengths scaled to each one's own lattice. The face is an ideal one, in a small cell with no other defect, and energies are electronic unless they say otherwise. The slab is Zr16Si32, 12.2 Å thick with its lowest 16 atoms held, in a cell of 0.61 nm² by 25.7 Å. Its k-mesh is 3×3 for structures and 4×5 shifted for energies, which are extrapolated from a Gaussian smearing of 0.2 eV, and have a dipole correction. The slab's runs have no spin, and each state was tested for a magnet from one start in rev-vdW-DF2. Against rev-vdW-DF2's, lengths are +0.7% in RPBE, +0.0% in BEEF-vdW, -0.2% in r²SCAN+rVV10. A depth is measured from the surface that a ball of radius 4 Å traces as it rolls over the film's nuclei. An atom is on the face where that is negative, shallow down to 2.58 Å, and deep from there to 5.16 Å.", "search": "PET-MAD relaxed 224 starts of the atom, on the face and under it, and found 36 minima that leave the other atoms on their sites. DFT relaxed the lowest few of each zone. A zone's state is the lowest that ended there. Any structure in which whole planes of the film had slid was set aside, even if lower, since these values are for the unfaulted film. PET-MAD then tried 69 bands between near minima, and 48 pushes of the atom. A top is the highest saddle that DFT converged on the lowest route that was found between two states, and was followed down on both sides. A route may begin at any site on the face whose depth is less than −0.8 Å, since moves along the face are taken to be easier. A lower state or route may exist, and a hop this near the face needn't have the bulk's barrier. Last, as a test, each buried state with a film atom over 0.6 Å off its clean site was shaken at random, by about 0.08 Å an atom, and relaxed again. One such shake can miss an unstable state.", "known_errors": ["Our check against measurements, mostly quoted ones, had only lone atoms in pure metals, with no halogen and only two on a lattice site. It added the interstitials' zero-point energies. For the deepest H's energy against the enthalpy of solution in the bulk, in 14 cases (H), rev-vdW-DF2 was off by a mean 0.11 eV (24% of their mean size), and by 21% in the changes between them, which met our mark. The first figure is 42% in RPBE, 52% in BEEF-vdW and 23% in r²SCAN+rVV10. For the face's state against the deepest, beside the enthalpy of segregation, in 15 cases (C, S, Si and H), rev-vdW-DF2 was off by a mean 0.29 eV (23% of their mean size), and by 56% in the changes between them, which missed our mark. The first figure is 25% in RPBE, 25% in BEEF-vdW and 30% in r²SCAN+rVV10. Those on a lattice site were off by 0.70 eV (50%) and 0.75 eV (79%), against measurements that we had marked beforehand as weak.", "For the barriers against measured ones, most of which are of diffusion in the bulk and were set beside the inner hop's, in 15 cases (C, H, N and O), rev-vdW-DF2 was off by a mean 0.24 eV (18% of their mean size), and by 34% in the changes between them, which missed our mark. The first figure is 17% in RPBE, 19% in BEEF-vdW and 19% in r²SCAN+rVV10.", "In random samples, the differences between a case's states and tops moved by a mean 0.01 eV (1% of their mean size) and at most 0.10 eV, in 174 cases, with two more k-points each way in rev-vdW-DF2. Lone atoms' formation energies then moved by a mean 0.01 eV (1% of their mean size) and at most 0.14 eV, in 171 cases. The Bader charges' grid wasn't tested.", "Our DFT code, a second code with its own datasets, differed on the energies between states and tops by a mean 0.02 eV (1% of their mean size) and at most 0.14 eV, in 122 cases, and in r²SCAN+rVV10 by a mean 0.02 eV (1% of their mean size) and at most 0.15 eV, in 122 cases. It didn't repeat the formation energies.", "On lattice sites, a larger slab moved those differences in rev-vdW-DF2 by a mean 0.11 eV (13% of their mean size) and at most 0.53 eV, in 18 cases, and the formation energies by a mean 0.09 eV (5% of their mean size) and at most 0.59 eV, in 20 cases.", "Between the atoms, a larger slab moved those differences in rev-vdW-DF2 by a mean 0.08 eV (4% of their mean size) and at most 0.37 eV, in 9 cases, and the formation energies by a mean 0.05 eV (4% of their mean size) and at most 0.20 eV, in 9 cases.", "With three times the starts, on the same potential, 1 of 119 states and 1 of 15 tops were new or over 0.05 eV lower."], "states": {"on the face": {"formation_energy_eV": {"from": "HF less ½ H2, in the gas", "rev-vdW-DF2": -1.44, "RPBE": -1.15, "BEEF-vdW": -1.39, "r²SCAN+rVV10": -1.55, "range": "0.40 eV, 29% of their mean size", "signs": "agree"}, "in_rev-vdW-DF2": {"depth_Å": -1.67, "height_over_the_clean_face's_outermost_atoms_Å": 0.66, "nearest_neighbours_Å": {"Si": [1.74]}, "bader_charge_e": -0.86, "largest_move_of_a_film_atom_Å": 0.27, "strain_energy_of_the_film_without_its_guests_on_the_structures_mesh_eV": 0.14, "wavenumbers_cm-1": "159 191 469", "it_and_its_neighbours_Å": "F 0.00 0.00 0.66; Si -1.15 -0.27 -0.62"}}, "shallow": {"formation_energy_eV": {"from": "HF less ½ H2, in the gas", "rev-vdW-DF2": 1.0, "RPBE": 1.48, "BEEF-vdW": 1.22, "r²SCAN+rVV10": 0.95, "range": "0.53 eV, 46% of their mean size", "signs": "agree"}, "energy_over_that_on_the_face_eV": {"rev-vdW-DF2": 2.43, "RPBE": 2.63, "BEEF-vdW": 2.61, "r²SCAN+rVV10": 2.5, "range": "0.20 eV, 8% of their mean size", "signs": "agree"}, "in_rev-vdW-DF2": {"depth_Å": 1.49, "height_over_the_clean_face's_outermost_atoms_Å": -2.39, "nearest_neighbours_Å": {"Si": [1.83], "Zr": [2.24]}, "bader_charge_e": -0.93, "largest_move_of_a_film_atom_Å": 1.18, "strain_energy_of_the_film_without_its_guests_on_the_structures_mesh_eV": 1.2, "wavenumbers_cm-1": "175 256 391", "it_and_its_neighbours_Å": "F 0.00 0.00 -2.39; Si 0.79 0.15 -0.75; Zr -0.21 -0.07 -4.63"}}, "deep": {"formation_energy_eV": {"from": "HF less ½ H2, in the gas", "rev-vdW-DF2": 1.49, "RPBE": 1.92, "BEEF-vdW": 1.66, "r²SCAN+rVV10": 1.36, "range": "0.56 eV, 35% of their mean size", "signs": "agree"}, "energy_over_that_on_the_face_eV": {"rev-vdW-DF2": 2.92, "RPBE": 3.07, "BEEF-vdW": 3.05, "r²SCAN+rVV10": 2.91, "range": "0.16 eV, 5% of their mean size", "signs": "agree"}, "in_rev-vdW-DF2": {"depth_Å": 3.1, "height_over_the_clean_face's_outermost_atoms_Å": -3.99, "nearest_neighbours_Å": {"Si": [1.77], "Zr": [2.19]}, "bader_charge_e": -0.93, "largest_move_of_a_film_atom_Å": 0.95, "strain_energy_of_the_film_without_its_guests_on_the_structures_mesh_eV": 1.77, "wavenumbers_cm-1": "195 280 489", "it_and_its_neighbours_Å": "F 0.00 0.00 -3.99; Si 1.15 1.15 -3.30; Zr -0.59 -2.01 -4.62"}}}, "barriers": {"rates": "By transition-state theory for one atom, at kT/h over the highest in free energy of the top and the two states, with no tunnelling or count of equivalent paths. Only that atom vibrates, harmonically and as in rev-vdW-DF2, with modes under 50 cm⁻¹ raised to that. At a top it has the two modes across its own motion.", "°C": [200, 300, 400], "from the face to the shallow state": {"route": "PET-MAD's route has 2 saddles, of which DFT tried the highest 1.", "inward": {"barrier_eV": {"rev-vdW-DF2": 2.84, "RPBE": 2.9, "BEEF-vdW": 2.92, "r²SCAN+rVV10": 2.89, "range": "0.08 eV, 3% of their mean size"}, "rev-vdW-DF2_zero_point_change_to_the_top_eV": -0.01, "rev-vdW-DF2_prefactor_at_300_°C_per_s": "3.5e+12", "log10_rate_constant_per_s": {"rev-vdW-DF2": [-17.6, -12.3, -8.6], "RPBE": [-18.2, -12.8, -9.1], "BEEF-vdW": [-18.4, -13.0, -9.2], "r²SCAN+rVV10": [-18.1, -12.7, -9.0], "range": [0.8, 0.7, 0.6]}}, "outward": {"barrier_eV": {"rev-vdW-DF2": 0.4, "RPBE": 0.27, "BEEF-vdW": 0.31, "r²SCAN+rVV10": 0.39, "range": "0.13 eV, 38% of their mean size"}, "rev-vdW-DF2_zero_point_change_to_the_top_eV": -0.01, "rev-vdW-DF2_prefactor_at_300_°C_per_s": "4.2e+12", "log10_rate_constant_per_s": {"rev-vdW-DF2": [8.4, 9.2, 9.7], "RPBE": [9.8, 10.3, 10.7], "BEEF-vdW": [9.4, 10.0, 10.4], "r²SCAN+rVV10": [8.6, 9.3, 9.8], "range": [1.4, 1.1, 1.0]}}, "top_in_rev-vdW-DF2": {"depth_Å": 0.98, "height_over_the_clean_face's_outermost_atoms_Å": -1.66, "nearest_neighbours_Å": {"Si": [1.82], "Zr": [2.21]}, "bader_charge_e": -0.92, "largest_move_of_a_film_atom_Å": 1.8, "strain_energy_of_the_film_without_its_guests_on_the_structures_mesh_eV": 2.0, "wavenumbers_cm-1": "305 327", "it_and_its_neighbours_Å": "F 0.00 0.00 -1.66; Si 0.75 0.63 -0.13; Zr -2.17 0.17 -1.27"}, "minima_on_its_two_sides_in_rev-vdW-DF2": {"outer": {"is": "on the face", "depth_Å": -1.94, "eV_against_the_top_on_the_structures_mesh": -2.11}, "inner": {"is": "shallow", "depth_Å": 1.49, "eV_against_the_top_on_the_structures_mesh": -0.4}}}, "from the shallow state to the deep state": {"route": "PET-MAD's route has 2 saddles, of which DFT tried the highest 2. DFT tried the tops of 2 routes.", "inward": {"barrier_eV": {"rev-vdW-DF2": 0.82, "RPBE": 0.74, "BEEF-vdW": 0.78, "r²SCAN+rVV10": 0.82, "range": "0.08 eV, 10% of their mean size"}, "rev-vdW-DF2_zero_point_change_to_the_top_eV": -0.01, "rev-vdW-DF2_prefactor_at_300_°C_per_s": "4.5e+12", "log10_rate_constant_per_s": {"rev-vdW-DF2": [4.0, 5.5, 6.6], "RPBE": [4.8, 6.2, 7.2], "BEEF-vdW": [4.4, 5.8, 6.9], "r²SCAN+rVV10": [4.0, 5.5, 6.6], "range": [0.8, 0.7, 0.6]}}, "outward": {"barrier_eV": {"rev-vdW-DF2": 0.33, "RPBE": 0.3, "BEEF-vdW": 0.34, "r²SCAN+rVV10": 0.41, "range": "0.11 eV, 32% of their mean size"}, "rev-vdW-DF2_zero_point_change_to_the_top_eV": -0.02, "rev-vdW-DF2_prefactor_at_300_°C_per_s": "5.9e+12", "log10_rate_constant_per_s": {"rev-vdW-DF2": [9.4, 10.0, 10.5], "RPBE": [9.7, 10.3, 10.7], "BEEF-vdW": [9.3, 9.9, 10.4], "r²SCAN+rVV10": [8.6, 9.3, 9.9], "range": [1.1, 1.0, 0.8]}}, "top_in_rev-vdW-DF2": {"depth_Å": 2.47, "height_over_the_clean_face's_outermost_atoms_Å": -3.45, "nearest_neighbours_Å": {"Si": [1.72], "Zr": [2.14]}, "bader_charge_e": -0.94, "largest_move_of_a_film_atom_Å": 0.79, "strain_energy_of_the_film_without_its_guests_on_the_structures_mesh_eV": 1.84, "wavenumbers_cm-1": "193 509", "it_and_its_neighbours_Å": "F 0.00 0.00 -3.45; Si 0.71 1.56 -3.37; Zr -0.99 -1.46 -4.67"}, "minima_on_its_two_sides_in_rev-vdW-DF2": {"outer": {"is": "with one of the film's atoms moved by over 1.5 Å", "depth_Å": 2.09, "eV_against_the_top_on_the_structures_mesh": -0.44}, "inner": {"is": "deep", "depth_Å": 3.09, "eV_against_the_top_on_the_structures_mesh": -0.32}}}}, "run_times": ["rev-vdW-DF2 single points on a crystal at several volumes in VASP (6 atoms): 877 s on 16 vCPUs (AMD EPYC).", "RPBE single points on a crystal at several volumes in VASP (6 atoms): 248 s on 16 vCPUs (Intel Xeon).", "BEEF-vdW single points on a crystal at several volumes in VASP (6 atoms): 932 s on 16 vCPUs (Intel Xeon).", "r²SCAN+rVV10 single points on a crystal at several volumes in VASP (6 atoms): 2,069 s on 16 vCPUs (AMD EPYC).", "a search with the learned potential PET-MAD, 6 runs (48 to 49 atoms): 13 to 1,299 s each on 16 vCPUs (AMD EPYC, Intel Xeon).", "rev-vdW-DF2 relaxation of a slab in VASP, with the learned potential PET-MAD choosing the steps, 14 runs (48 to 49 atoms): 303 to 677 s each on 16 vCPUs (AMD EPYC, Intel Xeon).", "rev-vdW-DF2 single point on a slab in VASP, with Bader's charges by critic2, 6 runs (48 to 49 atoms): 369 to 730 s each on 16 vCPUs (AMD EPYC, Intel Xeon).", "RPBE, BEEF-vdW and r²SCAN+rVV10 single points on a slab in VASP, 6 runs (48 to 49 atoms): 1,301 to 2,312 s each on 16 vCPUs (AMD EPYC, Intel Xeon).", "rev-vdW-DF2 test for spin in VASP (48 atoms): 939 s on 16 vCPUs (AMD EPYC).", "rev-vdW-DF2 test for spin, force constants of a guest, and single point without it in VASP, 5 runs (49 atoms): 1,337 to 3,593 s each on 16 vCPUs (AMD EPYC, Intel Xeon).", "rev-vdW-DF2 search for a saddle in VASP, with the learned potential PET-MAD choosing the steps, 7 runs (49 atoms): 513 to 1,467 s each on 16 vCPUs (AMD EPYC, Intel Xeon).", "rev-vdW-DF2 relaxations from a saddle's two sides in VASP, with the learned potential PET-MAD choosing the steps, 2 runs (49 atoms): 2,271 to 7,175 s each on 16 vCPUs (AMD EPYC).", "rev-vdW-DF2 band between two minima in VASP, with the learned potential PET-MAD choosing the steps (49 atoms): 6,282 s on 32 vCPUs (AMD EPYC).", "rev-vdW-DF2 relaxation of a molecule, and its single points in four functionals, in VASP, 2 runs (2 atoms): 132 to 278 s each on 16 vCPUs (AMD EPYC, Intel Xeon)."]}